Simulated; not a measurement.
{"formula": "Cu2NiTaO6", "space_group": "P1", "property": "magnetic ground state among collinear orders", "method": {"name": "r²SCAN+U (U = 3 eV on Cu and 2.4 eV on Ni)", "program": "dft", "known_error": "On oxides and halides with a U in our tests, it told rightly whether a magnet has a net moment or is an antiferromagnet in 158 of 184, missed measured ordered moments by 0.3 μB on average, and gave an order to 10 of 11 that really have none. Its competing phases and elements may have used any of our builds. Put on one zero, their energies agreed within 0.13 meV per atom in nine of ten, but about one magnetic run in fifty ended in another state."}, "notes": ["The moments are spins alone, and a site's is that within a sphere whose radius is about 0.4 of its atom's shortest bond.", "A label such as Cu1 counts that element's sites, in the structure's order.", "The values with spin–orbit coupling rest on a further run, with no atom moved and the spins started along c. All the others leave it out.", "In our tests on ten oxides and oxychlorides of divalent Cu, the gap in r²SCAN with a U missed measured ones by 0.4 eV on average, and was from 1.0 too narrow to 0.4 too wide.", "Where Cu is beyond divalent, the gap and the moments can be false: r²SCAN with a U gave both to LaCuO₃, whose films are paramagnetic metals (Wang et al., arXiv:2504.07369, 2025)."], "caution": "Some of these results are doubtful; see the notes after them.", "structure": {"cell": {"a": 5.007, "b": 5.084, "c": 5.405, "alpha": 63.45, "beta": 89.26, "gamma": 61.29}, "sites": [["Cu", "1a", 0, 0, 0], ["Cu", "1a", 0.5117, -0.0131, 0.5101], ["Ni", "1a", 0.793, 0.4103, 0.398], ["Ta", "1a", 0.2972, 0.4037, 0.9065], ["O", "1a", 0.071, 0.5398, 0.1757], ["O", "1a", 0.2277, 0.8639, 0.7151], ["O", "1a", 0.39, 0.9088, 0.206], ["O", "1a", 0.5915, 0.2006, 0.7073], ["O", "1a", 0.7033, 0.1919, 0.206], ["O", "1a", 0.9379, 0.4669, 0.7147]], "relaxed_in": "r²SCAN+U (U = 3 eV on Cu and 2.4 eV on Ni)", "starting_structure": "a calculated one from the Alexandria database"}, "values": {"magnetic_order": "ferrimagnetic", "kind_of_order_is_decided_in_this_method": false, "net_moment_μB_per_formula_unit": 1.0, "magnetisation_T": 0.11, "site_moments_μB": {"Cu1": -0.91, "Cu2": 0.64, "Ni": 1.65, "O1": -0.16, "O2": -0.05, "O3": -0.09, "O4": -0.05, "O5": -0.08, "O6": -0.08}, "with_spin_orbit": {"sizes_of_spin_moments_μB": {"Cu": {"from": 0.64, "to": 0.91}, "Ni": 1.65, "O": {"from": 0.05, "to": 0.16}}, "net_spin_moment_μB_per_formula_unit": 1.0}, "without_it_on_the_same_k_points": {"sizes_of_spin_moments_μB": {"Cu": {"from": 0.64, "to": 0.91}, "Ni": 1.65, "O": {"from": 0.05, "to": 0.16}}, "net_spin_moment_μB_per_formula_unit": 1.0}, "list_of_orders": [{"order": "spins opposed in none of the Cu1–Ni pairs at 2.83 Å, none of the Cu2–Ni pairs at 2.93 Å, none at 2.97 Å, none at 3.04 Å, all of the Cu1–Ni pairs at 3.44 Å, 1/3 of the Cu1–Cu2 pairs at 3.68 Å, all at 3.73 Å and all at 3.91 Å", "energy_meV_per_magnetic_atom": -23}, {"order": "the ground state's order (spins opposed in all of the Cu1–Ni pairs at 2.83 Å, none of the Cu2–Ni pairs at 2.93 Å, none at 2.97 Å, none at 3.04 Å, all of the Cu1–Ni pairs at 3.44 Å, all of the Cu1–Cu2 pairs at 3.68 Å, all at 3.73 Å and all at 3.91 Å)", "energy_meV_per_magnetic_atom": -22}, {"order": "spins opposed in none of the Cu1–Ni pairs at 2.83 Å, none of the Cu2–Ni pairs at 2.93 Å, all at 2.97 Å, all at 3.04 Å, half of the Cu1–Ni pairs at 3.44 Å, all of the Cu1–Cu2 pairs at 3.68 Å, all at 3.73 Å and none at 3.91 Å", "energy_meV_per_magnetic_atom": -22}, {"order": "Cu opposed to Ni (spins opposed in all of the Cu1–Ni pairs at 2.83 Å, all of the Cu2–Ni pairs at 2.93 Å, all at 2.97 Å, all at 3.04 Å, all of the Cu1–Ni pairs at 3.44 Å, none of the Cu1–Cu2 pairs at 3.68 Å, none at 3.73 Å and none at 3.91 Å)", "energy_meV_per_magnetic_atom": -5.3}, {"order": "parallel spins", "energy_meV_per_magnetic_atom": 0}]}, "ground_state": {"method": "r²SCAN+U", "program": "dft", "energy_above_hull_meV_per_atom": 108}, "notes_on_the_results": {"notes": ["By their coarse meshes of k-points, the list's energies can be several meV off.", "The magnetic order is undecided, since the lowest states are too close to rank with confidence. One of them has opposed spins and no net moment, and the values are for another. Spins are opposed in all of the Cu1–Ni pairs at 2.82 Å and in none of the Cu2–Ni pairs at 2.92 Å.", "This is the lowest state found from 33 collinear starts. The list's distances and energies, per Cu or Ni atom, are from rougher runs with fewer k-points, on the structure relaxed from parallel spins. With the two compared states relaxed and with the full k-points, this state lies 29 meV per Cu or Ni atom below parallel spins. The order that is lowest in the list ends 0.6 meV per Cu or Ni atom above this one. The gap depends on the order: in r²SCAN+U and on the same k-points, another state, with opposed spins and no net moment, has a gap that is 0.13 eV wider. The list leaves out further states, from −21 up.", "The electrons with a U may settle in several states, and this is the lowest that a search found in this cell."]}}